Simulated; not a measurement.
{"formula": "CrNi5Pt2", "space_group": "Pbam", "property": "orbital make-up of the electronic states", "method": {"name": "r²SCAN, with Löwdin's projections of the states", "program": "our DFT code", "known_error": "In our tests on 61 crystals, our DFT code and VASP agreed within 0.05 eV on a centre and 1 point on a share nine times in ten, but another choice of orbitals often changes a share by 10 to 60% of itself, and typically moves a centre by 0.1 eV, or by 0.3 for an early metal's d and 0.7 for a metal's p."}, "notes": ["Our DFT code projects the states on free atoms' orbitals, made orthogonal by Löwdin's method, and our own script averages over energy, so counts and shares are approximate.", "A shell's centre is the mean energy of the middle 80% of its filled states, over all its element's atoms, and its marks are the means around their 10% and 90% points. Its count includes its share of the bonds, so a formally empty shell has one too.", "Energies are from the Fermi level, and states are counted down to −12 eV, or −17 for Cr 3d. A shell may have gaps between its marks, so its centre is a mean and needn't be a level. Weight in a distant band can pull a mark far out, and the centre too.", "Densities of states are of both spins, and are converged to about 5%, except beside narrow peaks and in dips. Those at the Fermi level are averaged over about 0.1 eV, so beside a steep edge they take in its tail.", "The rest of the states lies in shells that aren't named, such as most elements' outer s, or in no orbital, as between the atoms. Most metals' empty p shells aren't projected on, so their neighbours' counts and shares take in part of that weight.", "These states are calculated without spin–orbit coupling, which would split Pt 5d.", "The remaining notes are on the crystal's structure and ground state.", "r²SCAN puts the magnetic metals Cr, Fe and Co too low in energy beside many of their compounds, so one that has been made can seem unstable, most of all where that element is among its competing phases.", "r²SCAN can give a metal moments that are too large, or that the real one lacks, and can choose the wrong order."], "caution": "The crystal's structure or ground state is in some doubt; see the notes after the results.", "values": {"filled_shells": {"Cr 3d": {"electrons_per_atom": 5.0, "centre_eV": -2.3, "lower_mark_eV": -5.2, "upper_mark_eV": -0.3}, "Ni 3d": {"electrons_per_atom": 8.8, "centre_eV": -2.08, "lower_mark_eV": -4.3, "upper_mark_eV": -0.6}, "Pt 5d": {"electrons_per_atom": 9.0, "centre_eV": -4.03, "lower_mark_eV": -5.8, "upper_mark_eV": -1.2}}, "states_at_the_fermi_level_per_eV_per_atom": 1.08, "mean_states_per_eV_per_atom_in_ranges_from_the_fermi_level": {"−1.5 to 0 eV": 1.67, "−0.3 to 0 eV": 1.19, "0 to 0.3 eV": 1.03, "0 to 1.5 eV": 0.66}, "shares_at_the_fermi_level_percent": {"Ni 3d": 67, "Cr 3d": 14, "Pt 5d": 12, "the rest": 7}, "states_at_the_fermi_level_per_eV_per_atom_of_its_element": {"Cr 3d": 1.18, "Ni 3d": 1.17, "Pt 5d": 0.5}}, "structure": {"cell": {"a": 5.157, "b": 10.349, "c": 3.651}, "sites": [["Cr", "2a", 0, 0, 0], ["Ni", "2c", 0, 0.5, 0], ["Ni", "4g", -0.0016, 0.2495, 0], ["Ni", "4h", 0.2467, 0.6263, 0.5], ["Pt", "4h", 0.2485, 0.3741, 0.5]], "relaxed_in": "r²SCAN", "starting_structure": "a calculated one from the Alexandria database"}, "ground_state": {"method": "r²SCAN", "program": "our DFT code", "energy_above_hull_meV_per_atom": 53, "magnetic_order": "ferrimagnetic"}, "notes_on_the_results": {"notes": ["Within 1.5 eV of the Fermi level the density of states, per eV and atom and averaged over about 0.1 eV, is highest (2.37) at −1.20 eV. Within 1.5 eV of the Fermi level it is lowest (0.40) at +1.30 eV.", "The remaining notes are on the crystal's structure and ground state.", "In its magnetic order, a distortion shifts atoms by up to 0.01 Å, which is averaged out in the structure that is given."]}, "run_times": {"this_property": ["Our DFT code, r²SCAN single point with density of states (32 atoms, 140 k-points, 819-point k-mesh for the density of states, spin-polarised): 13 min on 16 vCPUs (Intel Xeon)."]}}